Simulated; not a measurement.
{"formula": "Sn2TeI2", "space_group": "R-3m", "property": "electric field gradients and quadrupole couplings", "method": {"name": "r²SCAN+rVV10", "program": "dft", "known_error": "In our tests on 74 crystals, 83 quadrupole couplings of various elements lay typically 10% from the measured ones, and within 25% four times in five, though small ones can be far off."}, "notes": ["The gradients are for atoms at rest. Vzz is the tensor's principal value of largest size. A coupling is the size of eQVzz/h, for the isotope's tabulated quadrupole moment Q (Stone, IAEA, INDC(NDS)-0833, 2021).", "Spin–orbit coupling is left out, which can move the gradients at and beside Sn, Te and I. In our tests it moved some heavy elements' by next to nothing, and Bi's in Bi₂Se₃ by over half.", "The remaining notes are on the crystal's structure and ground state.", "With spin–orbit coupling a gap in r²SCAN+rVV10 is usually too narrow, so it needn't be nearer the real one than the gap without."], "caution": "The crystal's structure or ground state is in some doubt; see the notes after the results.", "structure": {"cell": {"a": 4.474, "c": 32.076}, "sites": [["Sn", "6c", 0, 0, 0.3907], ["Te", "3a", 0, 0, 0], ["I", "6c", 0, 0, 0.2178]], "relaxed_in": "r²SCAN+rVV10", "starting_structure": "a calculated one, made by putting other elements into a structure from the Materials Project or the Crystallography Open Database and relaxing it with the learned potential PET-OMat"}, "values": {"sites": {"Sn": {"Vzz_1e21_V_per_m2": 0.71, "asymmetry": 0.0}, "Te": {"Vzz_1e21_V_per_m2": 1.64, "asymmetry": 0.0}, "I": {"Vzz_1e21_V_per_m2": 1.46, "asymmetry": 0.0, "Vzz_axis": "along c", "isotope": "127I", "quadrupole_coupling_size_MHz": 24.3, "highest_NQR_line_MHz": 7.28}}}, "ground_state": {"method": "r²SCAN+rVV10", "program": "dft", "energy_above_hull_meV_per_atom": 13, "magnetic_order": "none"}, "notes_on_the_results": {"notes": ["By Löwdin's projections, I's p orbital along the axis of Vzz holds 1.74 electrons, and the two across it 1.73 each on average. These counts move charge from anions to cations, so they compare only between sites with like neighbours, and to about 0.03 electron. In our tests an imbalance of under 0.2 electron followed the gradient poorly.", "The remaining notes are on the crystal's structure and ground state.", "At its size, the gap in r²SCAN+rVV10 is typically 20 to 40% too narrow, by our tests, and can be under half the real one."]}, "run_times": {"this_property": ["r²SCAN+rVV10 single point with electric field gradients (5 atoms, 338 k-points): 17 s on 4 vCPUs (Intel Xeon).", "r²SCAN+rVV10 single point (5 atoms, 338 k-points): 28 s on 4 vCPUs (Intel Xeon).", "Together these used 3.0 vCPU-minutes."]}}